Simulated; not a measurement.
{"property": "migration barrier of a dopant or an impurity", "host": "Y2O3", "host_structure": "bixbyite", "guest": "Mn", "defect": "interstitial Mn", "charge": 3, "unpaired_electrons": 4, "choice_of_charge": "A rough first look in r²SCAN tried the charges +3, +2, +1 and 0. This one was taken as the lowest of those over part of the gap. It needn't be the stable one at a given Fermi level.", "definition": "The highest point of the lowest path that was found on which the guest can travel without end in at least one direction, counted from the defect's lowest form (a form is a relaxed local minimum), at a fixed charge and spin. As for diffusion in equilibrium, the path needn't pass through that form, though a guest that starts there has to get out of it first. The guest may take a host atom's site while that atom stays beside it (within 3.3 Å for the lowest form, unless the path has a lower one, and about 4.7 Å on the way, or 0.3 Å more in the larger cell). It leaves out the energy to form the defect, and any trapping at others.", "method": "Plane-wave PAW DFT in our DFT code, on the host's r²SCAN lattice, with the supercell fixed and all atoms free. Forms were relaxed from many starts and joined by climbing-image elastic bands, in r²SCAN at 420 eV, in 80 sites with one mean-value k-point. The search then went on from its low forms and hops in 320 sites with the Γ point. In all it took 202 relaxations and 132 bands in r²SCAN. r²SCAN's barrier is from single points on the deciding structures, at 520 eV with one mean-value k-point. HSE06's adds to each of those the change from r²SCAN to HSE06 in the 80-site cell, where both relaxed the forms and the bands. HSE06 had no search of its own. The number of unpaired electrons was held, and a path on which it changes could be lower. A charged cell has a uniform background, and no correction, which would nearly cancel in a barrier. There is no zero-point, thermal, spin–orbit or added dispersion term.", "known_errors": "Against measured barriers of interstitials, r²SCAN missed 13 in covalent semiconductors, mostly silicon, by 0.11 eV on average (at worst 0.75 too low); 5 of H, Li and He in TiO₂, SnO₂ and In₂O₃ by 0.42 eV on average (at worst 1.15 too low); and 10 loosely measured ones, most in nitrides, by 0.43 eV on average (at worst 1.15 too low). HSE06 did about as well. None was of a halogen or in HfO₂, ZrO₂ or Al₂O₃, and a measured barrier can include trapping or be along a harder direction. The search can miss a lower form or path. A second one, with other random starts and twice the effort, moved 3 of 97 barriers by over 0.1 eV. VASP, on the same structures, came within 0.02 eV of 18 r²SCAN barriers of closed-shell defects in hosts with a gap, on average, and 0.11 at worst.", "doubts": ["Some of these results are doubtful; see the notes after them."], "migration_barrier_eV": {"r2SCAN": 0.97, "HSE06": 1.07}, "r2SCAN_barrier_is_for_travel": "in all three dimensions", "directions": {"about": "These are r²SCAN's as relaxed, and those by extent count from form A. Directions and planes are in the conventional cell, and stand for their equivalents, which together may span more dimensions than one path does. All but the lowest had a lighter search, and so are upper bounds.", "r2SCAN_barriers_by_extent_of_travel_eV": {"in all three dimensions": 0.97}}, "path": {"about": "Structures and energies here are r²SCAN's as relaxed, before the final single points, and energies count from form A. A letter stands for all of a form's copies by symmetry, and a hop may be taken either way. Up to five of the lowest forms are listed, with those on the path. Other atoms than those named may lie well off their sites.", "forms": {"A": {"r2SCAN_energy_eV": 0.0, "is": "Mn between the sites. Nearest to the guest are 4 O at 1.95 Å and 2 O at 2.33 Å."}, "B": {"r2SCAN_energy_eV": 0.14, "is": "Mn between the sites. Nearest to the guest are 5 O at 1.87 to 2.01 Å."}, "C": {"r2SCAN_energy_eV": 0.31, "is": "Mn between the sites. Nearest to the guest are 5 O at 1.94 to 2.12 Å."}, "D": {"r2SCAN_energy_eV": 0.71, "is": "Mn 0.9 Å from a site of Y, with a displaced Y atom 2.9 Å from it. Nearest to the guest are 4 O at 1.86 to 2.00 Å."}, "E": {"r2SCAN_energy_eV": 1.12, "is": "Mn 1.0 Å from a site of Y, with a displaced Y atom 2.8 Å from it. Nearest to the guest are 3 O at 1.85 to 1.89 Å and 1 O at 2.12 Å."}}, "hops": [{"hop": 1, "between": ["C", "B"], "largest_moves": "Mn by 2.2 Å", "r2SCAN_energies_along_it_eV": [0.31, 0.4, 0.58, 0.73, 0.97, 0.72, 0.38, 0.14], "is_the_highest": true, "its_moments_or_occupations_change_on_the_way": true}, {"hop": 2, "between": ["C", "C"], "largest_moves": "O by 0.5 Å and O by 0.5 Å", "r2SCAN_energies_along_it_eV": [0.31, 0.39, 0.4, 0.36, 0.31]}, {"hop": 3, "between": ["B", "B"], "largest_moves": "Mn by 0.5 Å, O by 0.4 Å and O by 0.4 Å", "r2SCAN_energies_along_it_eV": [0.14, 0.26, 0.41, 0.26, 0.14]}], "a_sequence_of_hops_that_repeats": [1, 2, 1, 3], "at_the_highest_saddle": "Nearest to the guest are 4 O at 1.83 to 2.15 Å.", "r2SCAN_top_of_the_lowest_path_found_that_passes_through_A_as_relaxed_eV": 2.11}, "other_spins_with_energies_over_this_lowest_form": [{"unpaired_electrons": 2, "lowest_form_eV": {"r2SCAN_in_the_smaller_cell": 0.51}, "top_of_its_path_eV": {"r2SCAN_in_the_smaller_cell": 2.4}}], "r2SCAN_as_relaxed_by_sites_in_the_supercell_eV": {"80": 1.29, "320": 0.97, "80, for the larger cell's form and saddle": 1.3}, "structures": {"about": "The cells are the host's r²SCAN ones. The atoms are those within 4.5 Å of the guest, in Å from it, as r²SCAN relaxed them. The saddle needn't lie beside the lowest form.", "space_group": "Ia-3 (206)", "conventional_cell_ang": [[10.609, 0.0, 0.0], [0.0, 10.609, 0.0], [0.0, 0.0, 10.609]], "supercell_ang": [[-10.609, 10.609, 10.609], [10.609, -10.609, 10.609], [10.609, 10.609, -10.609]], "lowest_form": ["Mn 0.00 0.00 0.00", "O 0.85 -1.31 1.16", "O -0.85 1.31 -1.16", "O 1.13 -0.86 -1.34", "O -1.13 0.86 1.34", "O 1.56 1.32 1.11", "O -1.56 -1.32 -1.11", "Y 2.85 -0.26 0.05", "Y -2.86 0.26 -0.05", "Y -0.06 -2.85 -0.35", "Y 0.06 2.85 0.35", "Y 0.33 0.05 2.89", "Y -0.33 -0.04 -2.89", "O -1.15 -3.73 1.29", "O 1.15 3.73 -1.29", "O -1.29 -1.14 3.74", "O 1.29 1.14 -3.74", "O 3.74 1.30 -1.16", "O -3.74 -1.30 1.16", "O 1.62 -3.99 -1.17", "O -1.62 4.00 1.17", "O 4.01 -1.17 1.66", "O -4.01 1.18 -1.66"], "highest_saddle": ["Mn 0.00 0.00 0.00", "O -1.45 1.11 -0.08", "O 1.22 -1.41 0.05", "O 0.56 0.74 -1.72", "O -1.43 -1.53 0.49", "O 0.69 0.71 2.14", "Y -0.84 -0.90 2.52", "Y 2.51 -0.48 -1.58", "Y -0.30 -2.77 -1.25", "Y -0.39 2.78 -1.19", "Y -3.06 -0.36 -0.87", "O -1.82 -1.47 -2.40", "O 1.07 -1.91 -2.79", "O 3.51 0.62 0.05", "O 1.00 3.45 0.44", "Y 2.60 2.22 1.38", "O -2.08 0.81 2.98", "O 0.89 -2.00 3.14", "Y -0.37 -0.44 -3.82", "Y -2.70 2.34 1.47", "Y 2.01 -3.11 1.48", "O -1.86 3.93 0.07", "O 0.73 -4.30 -0.03", "O -4.27 1.12 0.40", "Y 2.36 -0.45 3.74"]}, "notes_on_the_results": {"doubts": ["r²SCAN's barrier changed by -0.33 eV from the smaller supercell to the larger, so it may not be converged in the cell's size."]}, "warnings_in_any_run_including_those_set_aside": {"cutoff_below_recommended": "The cutoff of 420 eV is below the recommended 500 eV.", "changed_orbitals": "An atom's p, d or f electrons moved to other orbitals or atoms between two SCF runs.", "changed_spin": "The magnetic moment of an atom or the cell changed by 0.6 Bohr magnetons between two SCF runs.", "neb_electronic_states": "The barrier may be based on energies from two different electronic states.", "neb_end_point": "The last end point is at least 1.412 eV higher than another geometry on the same side of the energy maximum, so the barrier from this end point is underestimated."}, "run_times": ["a first look at one charge, with several r²SCAN relaxations side by side, in our DFT code (81 atoms): 602 s on 16 vCPUs (AMD EPYC).", "a stretch of the search, which is many r²SCAN relaxations and elastic bands, in our DFT code, 10 runs (81 atoms): 762 to 7,849 s each on 16 vCPUs (AMD EPYC, Intel Xeon).", "r²SCAN single point, in our DFT code, 8 runs (81 atoms): 17 to 41 s each on 16 vCPUs (AMD EPYC, Intel Xeon).", "a stretch of the search, which is many r²SCAN relaxations and elastic bands, in our DFT code (321 atoms): 5,334 s on 32 vCPUs (AMD EPYC).", "r²SCAN single point, at the higher cutoff and on the finer mesh, in our DFT code, 3 runs (321 atoms): 381 to 406 s each on 16 vCPUs (AMD EPYC).", "relaxations in r²SCAN and then in HSE06, in our DFT code, 2 runs (81 atoms): 191 to 212 s each on 16 vCPUs (AMD EPYC).", "elastic bands in r²SCAN and then in HSE06, with their ends' relaxations, in our DFT code (81 atoms): 1,085 s on 16 vCPUs (AMD EPYC).", "HSE06 single point, in our DFT code (81 atoms): 109 s on 16 vCPUs (AMD EPYC)."]}